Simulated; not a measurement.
{"formula": "LiNb8O10", "space_group": "I4_1/amd", "property": "band gap", "method": {"name": "HSE06, without phonons or spin–orbit coupling", "program": "dft", "known_error": "In our tests HSE06 closed several narrow gaps, of up to 0.3 eV, and an optical one of 0.75 eV. A zero can also be false where the real crystal has a lower symmetry."}, "notes": ["The calculation keeps the crystal's symmetry, so it could miss a gap that needs orbitals or charges to order, or atoms to pair."], "structure": {"origin_choice": 2, "cell": {"a": 6.058, "c": 25.636}, "sites": [["Li", "4a", 0, 0.75, 0.125], ["Nb", "16h", 0, 0.0045, 0.5761], ["Nb", "16h", 0, 0.0073, 0.2511], ["O", "8c", 0, 0, 0], ["O", "16h", 0, 0.0175, 0.1675], ["O", "16h", 0, 0.021, 0.337]], "relaxed_in": "r²SCAN", "starting_structure": "a calculated one from the Alexandria database"}, "values": {"band_gap_eV": 0.0}, "ground_state": {"method": "r²SCAN", "program": "dft", "energy_above_hull_meV_per_atom": 99, "band_gap_eV": 0.0, "magnetic_order": "none"}, "run_times": {"this_property": ["HSE06 single point with band energies (38 atoms, 75 k-points, bands at 6 k-points): 1.9 min on 32 vCPUs (Intel Xeon).", "HSE06 single point (38 atoms, 75 k-points): 49 s on 32 vCPUs (AMD EPYC).", "Together these used 89 vCPU-minutes."]}}